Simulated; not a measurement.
{"formula": "KSr2PuBr8", "space_group": "P2/m", "property": "orbital make-up of the electronic states", "method": {"name": "r²SCAN+U (U = 1 eV on Pu), with Löwdin's projections of the states", "program": "dft", "known_error": "We haven't tested it with a U on an f shell, and without a U another choice of orbitals often changes a share by 10 to 60% of itself, and typically moves a centre by 0.1 eV, or by 0.3 for an early metal's d and 0.7 for a metal's p."}, "notes": ["The DFT code projects the states on free atoms' orbitals, made orthogonal by Löwdin's method, and our own script averages over energy, so counts and shares are approximate.", "A shell's centre is the mean energy of the middle 80% of its filled states, over all its element's atoms, and its marks are the means around their 10% and 90% points. Its count includes its share of the bonds, so a formally empty shell has one too.", "Energies are from the valence-band top, and states are counted down to −12 eV, or −17 for K 3p, Pu 6d and Br 4p. A shell may have gaps between its marks, so its centre is a mean and needn't be a level. Weight in a distant band can pull a mark far out, and the centre too.", "The U lowers the filled states of the shell that it acts on and raises the empty ones, so these figures depend on its size.", "In reality the 5f states of Pu are much changed by spin–orbit coupling and by correlation, which are left out, so their figures are only a rough guide.", "The shares of the highest filled and the lowest empty state are means over any states that are degenerate with them. Those within 0.3 eV can differ, since a flatter band nearby can outweigh that state.", "The rest of the states lies in shells that aren't named, such as most elements' outer s, or in no orbital, as between the atoms. Most metals' empty p shells aren't projected on, so their neighbours' counts and shares take in part of that weight.", "The empty d shell of Sr is projected on for the shares, and not for the counts.", "The d shells of Sr and Pu are wide enough to take in part of the neighbours' states, so their weight in the filled states can be too high.", "These states are calculated without spin–orbit coupling, which would split Br 4p.", "The remaining notes are on the crystal's structure and ground state.", "With spin–orbit coupling a gap in r²SCAN+U is usually too narrow, so it needn't be nearer the real one than the gap without.", "r²SCAN+U can choose the wrong magnetic order, or give one to a crystal that really has none."], "caution": "The crystal's structure or ground state is in some doubt; see the notes after the results.", "values": {"filled_shells": {"K 3p": {"electrons_per_atom": 6.0, "centre_eV": -12.21, "lower_mark_eV": -12.3, "upper_mark_eV": -12.1}, "Pu 6d": {"electrons_per_atom": 1.8, "centre_eV": null, "lower_mark_eV": null, "upper_mark_eV": -1.7}, "Pu 5f": {"electrons_per_atom": 5.2, "centre_eV": -0.59, "lower_mark_eV": -1.9, "upper_mark_eV": 0.0}, "Br 4p": {"electrons_per_atom": 5.6, "centre_eV": -1.73, "lower_mark_eV": -2.7, "upper_mark_eV": -0.9}}, "shares_within_0.3_eV_of_the_valence_band_top_percent": {"Pu 5f": 87, "Br 4p": 12, "the rest": 1}, "shares_within_0.3_eV_of_the_conduction_band_bottom_percent": {"Pu 5f": 92, "Br 4p": 6, "the rest": 1}, "shares_of_the_highest_filled_state_percent": {"Pu 5f": 95, "Br 4p": 4, "the rest": 1}, "shares_of_the_lowest_empty_state_percent": {"Pu 5f": 93, "Br 4p": 5, "the rest": 2}, "other_spins_edge_below_the_valence_band_top_eV": 0.68, "other_spins_edge_above_the_conduction_band_bottom_eV": 1.72, "top_and_bottom_have_opposite_spins": false}, "structure": {"cell": {"a": 6.891, "b": 9.335, "c": 7.165, "beta": 89.94}, "sites": [["K", "1a", 0, 0, 0], ["Sr", "2l", 0.5, 0.2468, 0.5], ["Pu", "1b", 0, 0.5, 0], ["Br", "2m", 0.2638, 0, 0.3596], ["Br", "2n", 0.2526, 0.5, 0.3346], ["Br", "4o", 0.2414, 0.2793, 0.8467]], "relaxed_in": "r²SCAN+U (U = 1 eV on Pu)", "starting_structure": "a calculated one from the Alexandria database"}, "ground_state": {"method": "r²SCAN+U", "program": "dft", "energy_above_hull_meV_per_atom": 44, "magnetic_order": "ferromagnetic", "kind_of_order_is_decided_in_this_method": false}, "notes_on_the_results": {"notes": ["Part of Pu 6d lies far down, among the s bands, which pull its lower mark down to −14.0 eV, and can pull its centre too, which comes out at −4.55 eV, so neither is given as a value.", "The highest energy at which K 3p holds most of the states is −12.13 eV, and the next band begins 8.70 eV above that.", "The remaining notes are on the crystal's structure and ground state.", "The ground state's moments on plutonium are the spins alone, without the orbital moments that spin–orbit coupling brings. The real moments on plutonium, and their order, may be quite different, or they may vanish.", "The magnetic order is undecided, since the lowest states are too close to rank with confidence.", "The electrons with a U may settle in several states, and this is the lowest that a search found in this cell."]}, "run_times": {"this_property": ["r²SCAN+U single point with density of states, 2 runs (12 atoms, 48 k-points, 384-point k-mesh for the density of states, spin-polarised): 93 s to 2.7 min each on 16 vCPUs (Intel Xeon).", "Of these, the runs added for the analysis of the shells (methods run: r²SCAN+U) used 43 vCPU-minutes.", "Of these, the runs added for the analysis of the band edges (methods run: r²SCAN+U) used 25 vCPU-minutes.", "A calculation may also rest on runs that weren't added for it."]}}